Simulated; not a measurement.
{"formula": "Eu2CdTl", "space_group": "Fm-3m", "property": "Bader charges", "method": {"name": "r²SCAN, with Bader's analysis of the density", "program": "our DFT code", "known_error": "In our tests on over 100 crystals, our DFT code's and VASP's mean charges of an element differed by 0.01 e in the median, and by about 0.3 e at most, in perchlorates, where our DFT code's match a calculation with all the electrons."}, "notes": ["A Bader charge is not an oxidation state: in a salt it's usually smaller, and in an alloy it also counts how the atoms share the space.", "Our own script averages the atoms' charges, and gives any maximum of the density on a bond between two like atoms of a non-metal or metalloid to those atoms.", "Electrons between the atoms, as in an electride, count as an atom's unless the density has a maximum there.", "The values leave out spin–orbit coupling.", "The remaining notes are on the crystal's structure and ground state.", "r²SCAN puts Eu's filled 4f levels too high, which narrows the gap of a compound of divalent Eu or closes it, and its volume can be 5% too small.", "r²SCAN can choose the wrong magnetic order in a metal."], "caution": "The crystal's structure or ground state is in some doubt; see the notes after the results.", "structure": {"cell": {"a": 7.862}, "sites": [["Eu", "8c", 0.25, 0.25, 0.25], ["Cd", "4a", 0, 0, 0], ["Tl", "4b", 0.5, 0.5, 0.5]], "relaxed_in": "r²SCAN", "starting_structure": "a calculated one from the Materials Project"}, "values": {"mean_charges_e": {"Eu": 1.16, "Cd": -0.97, "Tl": -1.36}, "mean_basin_volumes_Å3": {"Eu": 23.4, "Cd": 34.9, "Tl": 39.9}}, "ground_state": {"method": "r²SCAN", "program": "our DFT code", "energy_above_hull_meV_per_atom": 0, "magnetic_order": "antiferromagnetic"}, "notes_on_the_results": {"notes": ["The remaining notes are on the crystal's structure and ground state.", "In its magnetic order, a distortion strains the crystal by up to 1.0%, which is averaged out in the structure that is given."]}, "run_times": {"this_property": ["Our DFT code, r²SCAN single point with Bader charges (8 atoms, 392 k-points, spin-polarised): 2.4 min on 4 vCPUs (Intel Xeon)."]}}